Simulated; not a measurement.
{"formula": "NaPtIn5", "space_group": "P4/mmm", "property": "relaxed structure and formation energy", "method": {"name": "r²SCAN", "program": "dft", "known_error": "On alloys and other crystals with few anions or none in our tests, it missed measured formation enthalpies by 0.05 eV per atom and volumes by 1.5% on average. Its competing phases and elements may have used any of our builds. Put on one zero, their energies agreed within 0.13 meV per atom in nine of ten, but about one magnetic run in fifty ended in another state."}, "notes": ["A learned potential took the relaxation's first steps, and DFT finished it. No distortion of lower symmetry was looked for, except any that an order of spins or orbitals brings, so the crystal may be unstable against one.", "The values with spin–orbit coupling rest on a further run, with no atom moved. All the others leave it out.", "The hull is built from a list of measured and predicted phases of these elements, in the same method. Most of those were relaxed by a learned potential and then loosely by DFT, which in a few left the potential's cell as it was.", "In our tests the cohesive energies of 22 transition metals missed by 0.4 eV per atom on average, and a compound carries its elements' errors in proportion.", "The states at the Fermi level are averaged over about 0.1 eV.", "A label such as In1 counts that element's sites, in the structure's order.", "The formation energy is relative to bcc Na, fcc Pt and tetragonal In.", "Our list of phases has no other structure of this formula, so none was compared."], "values": {"formation_energy_eV_per_atom": -0.338, "energy_above_hull_meV_per_atom": 33, "cohesive_energy_eV_per_atom": 3.02, "band_gap_eV": 0.0, "states_at_fermi_level_per_eV_per_atom": 0.36, "unenhanced_sommerfeld_coefficient_mJ_per_K2_per_mol_of_atoms": 0.85, "density_g_per_cm3": 8.02, "volume_Å3_per_atom": 23.44, "magnetic_order": "none", "formation_energy_with_spin_orbit_eV_per_atom": -0.333, "band_gap_with_spin_orbit_eV": 0.0, "states_at_fermi_level_with_spin_orbit_per_eV_per_atom": 0.36, "dimensions_of_bonding": 3, "is_polar": false, "nearest_neighbours_Å": {"Pt–In": 2.8, "In–In": 3.07, "Na–In": 3.21}, "neighbours": {"Na": "12 In (8 at 3.21 and 4 at 3.32 Å)", "Pt": "8 In at 2.80 Å [cube]", "In1": "8 In at 3.21 Å and 4 Na at 3.32 Å [cuboctahedron]", "In2": "2 Pt at 2.80 Å, 7 In (1 at 3.07, 2 at 3.21 and 4 at 3.32 Å) and 2 Na at 3.21 Å"}, "shortest_distances_of_other_pairs_Å": {"Na–Pt": 3.73}, "lowest_mixture_of_other_formulas": [{"formula": "PtIn2", "space_group": "Fm-3m", "share_of_atoms": 0.429, "formation_energy_eV_per_atom": -0.608, "structure_is_from": "the Materials Project"}, {"formula": "Na3In7", "space_group": "R-3m", "share_of_atoms": 0.286, "formation_energy_eV_per_atom": -0.223, "structure_is_by_analogy": true}, {"formula": "NaIn4", "space_group": "C2/m", "share_of_atoms": 0.286, "formation_energy_eV_per_atom": -0.167, "structure_is_by_analogy": true}], "energy_above_that_mixture_meV_per_atom": 33}, "structure": {"cell": {"a": 4.689, "c": 7.464}, "sites": [["Na", "1a", 0, 0, 0], ["Pt", "1b", 0, 0, 0.5], ["In", "1c", 0.5, 0.5, 0], ["In", "4i", 0, 0.5, 0.2941]], "relaxed_in": "r²SCAN", "before_relaxation": {"source": "a calculated one from the Alexandria database", "space_group": "P4/mmm", "cell": {"a": 4.697, "c": 7.716}, "sites": [["Na", "1a", 0, 0, 0], ["Pt", "1b", 0, 0, 0.5], ["In", "1c", 0.5, 0.5, 0], ["In", "4i", 0, 0.5, 0.2957]]}}, "notes_on_the_results": {"notes": ["The relaxed crystal is itself among the listed phases, one from Alexandria.", "No moments survive from a start with parallel spins."]}, "run_times": {"relaxation_and_ground_state": ["The learned potential PET-MAD, first guess at the structure, which DFT may not use (7 atoms): 11 s on 4 vCPUs (AMD EPYC).", "r²SCAN single point, 4 runs (7 atoms): from 5 s (192 k-points, light settings) to 12 s (75 k-points, spin-polarised) on 4 vCPUs (Intel Xeon), summing to 35 s.", "r²SCAN relaxation (7 atoms, 256 k-points, 5 steps): 24 s on 4 vCPUs (Intel Xeon).", "r²SCAN relaxation (7 atoms, 576 k-points, 4 steps): 11 s on 16 vCPUs (Intel Xeon).", "r²SCAN single point with band energies (7 atoms, 294 k-points, bands at 138 k-points): 21 s on 4 vCPUs (Intel Xeon).", "r²SCAN single point with density of states (7 atoms, 108 k-points, 864-point k-mesh for the density of states): 14 s on 4 vCPUs (Intel Xeon).", "r²SCAN+SOC single point with density of states (7 atoms, 108 k-points, 864-point k-mesh for the density of states): 12 s on 16 vCPUs (Intel Xeon).", "Together these used 13 vCPU-minutes."]}}